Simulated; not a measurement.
{"formula": "Cu(C6H16O2N4)(C2O4)2·4H2O", "space_group": "P-1", "property": "a calculation that gave no result", "of": {"calculation": "magnetocrystalline anisotropy", "settings": {"functional": "r2SCAN", "self-consistent": false}}, "method": {"name": "magnetocrystalline anisotropy, for the crystal as relaxed in r²SCAN+rVV10", "program": "dft"}, "notes": ["The remaining notes are on the crystal's structure and ground state.", "r²SCAN binds monovalent Cu in oxides too weakly against divalent Cu and the metal, by about 0.1 eV for each Cu atom in our test against measurement. So it makes Cu₂O unstable against CuO and Cu, though the real one is stable.", "Without a U, the gap in r²SCAN+rVV10 of a compound with moments on an open d shell can be several times too narrow.", "r²SCAN+rVV10 can choose the wrong magnetic order, or give one to a crystal that really has none."], "caution": "The crystal's structure or ground state is in some doubt; see the notes after the results.", "structure": {"cell": {"a": 6.582, "b": 7.501, "c": 10.055, "alpha": 72.33, "beta": 85.34, "gamma": 69.85}, "sites": [["N", "2i", 0.0664, 0.2915, 0.3857], ["N", "2i", 0.4759, 0.3804, 0.3788], ["H", "2i", -0.0336, 0.4387, 0.3507], ["H", "2i", -0.0266, 0.2018, 0.3966], ["H", "2i", 0.1232, 0.2696, 0.4844], ["H", "2i", 0.1783, 0.3804, 0.9215], ["H", "2i", 0.1825, 0.2397, 0.1947], ["H", "2i", 0.2159, 0.5766, 0.9158], ["H", "2i", 0.2603, 0.5359, 0.2099], ["H", "2i", 0.3532, 0.0879, 0.3425], ["H", "2i", 0.3371, 0.8179, 0.2087], ["H", "2i", 0.398, 0.7443, 0.5772], ["H", "2i", 0.4891, 0.3489, 0.179], ["H", "2i", 0.5298, 0.2241, 0.9182], ["Cu", "1a", 0, 0, 0], ["C", "2i", 0.1337, 0.1909, 0.7529], ["C", "2i", 0.1399, 0.989, 0.7404], ["C", "2i", 0.248, 0.2391, 0.2908], ["C", "2i", 0.3695, 0.3854, 0.2566], ["C", "2i", 0.428, 0.5272, 0.4356], ["O", "2i", 0.0695, 0.2221, 0.8693], ["O", "2i", 0.1039, 0.8693, 0.8527], ["O", "2i", 0.1756, 0.9574, 0.6254], ["O", "2i", 0.1858, 0.3091, 0.6523], ["O", "2i", 0.2781, 0.433, 0.9504], ["O", "2i", 0.2856, 0.6924, 0.3946], ["O", "2i", 0.3547, 0.8788, 0.1102]], "relaxed_in": "r²SCAN+rVV10", "starting_structure": "a measured one from the Crystallography Open Database"}, "ground_state": {"method": "r²SCAN+rVV10", "program": "dft", "energy_above_hull_meV_per_atom": 117, "magnetic_order": "ferromagnetic", "kind_of_order_is_decided_in_this_method": false}, "notes_on_the_results": {"notes": ["The anisotropy is not settled, since second variation couldn't be solved, and self-consistent runs alone aren't made for an order of so low a symmetry. The finest k-mesh has 24 points, with a smearing of 0.05 eV.", "The remaining notes are on the crystal's structure and ground state.", "The crystal's relaxation moved far from the starting structure.", "Its volume ends 6% smaller than in the measured structure from which it began. The calculation leaves out thermal and zero-point expansion.", "The magnetic order is undecided, since the lowest states are too close to rank with confidence."]}, "run_times": {"this_calculation": ["r²SCAN single point with force-theorem magnetic anisotropy, stopped by an error (53 atoms, 24 k-points, spin-polarised): 57 s on 16 vCPUs (AMD EPYC).", "r²SCAN single point (53 atoms, 24 k-points, spin-polarised): 29 s on 16 vCPUs (AMD EPYC).", "pymatgen, Ewald sums of magnetic dipoles: 2 s on 4 vCPUs (AMD EPYC).", "Together these used 23 vCPU-minutes."]}}